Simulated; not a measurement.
{"formula": "CoSb2F8", "space_group": "C2/m", "property": "orbital make-up of the electronic states", "method": {"name": "r²SCAN+U+rVV10 (U = 2.3 eV on Co), with Löwdin's projections of the states", "program": "our DFT code", "known_error": "In our tests on eleven compounds of Cr to Ni, VASP's U, which acts on other orbitals than our DFT code's, gave the d states 1 to 9 points more of the valence edge, in one made the lowest empty state another band's, and moved the d states' centre up by up to 0.4 eV and the anion's p down by up to 0.6 in the five where those were compared, while another choice of orbitals often changes a share by 10 to 60% of itself."}, "notes": ["Our DFT code projects the states on free atoms' orbitals, made orthogonal by Löwdin's method, and our own script averages over energy, so counts and shares are approximate.", "A shell's centre is the mean energy of the middle 80% of its filled states, over all its element's atoms, and its marks are the means around their 10% and 90% points. Its count includes its share of the bonds, so a formally empty shell has one too.", "What a shell has below the lowest energy that is counted, as in the 2s bands of N, O and F, is left out, so its count can be short.", "Energies are from the valence-band top, and states are counted down to −12 eV, or −17 for Sb 5s. A shell may have gaps between its marks, so its centre is a mean and needn't be a level. Weight in a distant band can pull a mark far out, and the centre too.", "The U lowers the filled states of the shell that it acts on and raises the empty ones, so these figures depend on its size.", "The shares of the highest filled and the lowest empty state are means over any states that are degenerate with them. Those within 0.3 eV can differ, since a flatter band nearby can outweigh that state.", "The rest of the states lies in shells that aren't named, such as most elements' outer s, or in no orbital, as between the atoms. Most metals' empty p shells aren't projected on, so their neighbours' counts and shares take in part of that weight.", "These states are calculated without spin–orbit coupling, which would split Sb 5p.", "The remaining notes are on the crystal's structure and ground state.", "In our tests on five chlorides and bromides, the gap in r²SCAN with a U was up to 1.5 eV too narrow. We have tested no fluoride, whose gap may be several eV too narrow.", "r²SCAN+U+rVV10 can choose the wrong magnetic order, or give one to a crystal that really has none."], "caution": "The crystal's structure or ground state is in some doubt; see the notes after the results.", "values": {"filled_shells": {"Co 3d": {"electrons_per_atom": 7.1, "centre_eV": -2.29, "lower_mark_eV": -5.4, "upper_mark_eV": -0.2}, "Sb 5s": {"electrons_per_atom": 1.7, "centre_eV": -5.69, "lower_mark_eV": -8.9, "upper_mark_eV": -0.8}, "Sb 5p": {"electrons_per_atom": 1.2, "centre_eV": -4.21, "lower_mark_eV": -6.0, "upper_mark_eV": -0.9}, "F 2p": {"electrons_per_atom": 5.6, "centre_eV": -3.9, "lower_mark_eV": -6.1, "upper_mark_eV": -2.2}}, "shares_within_0.3_eV_of_the_valence_band_top_percent": {"Co 3d": 70, "F 2p": 22, "Sb 5s": 5, "Sb 5p": 3, "the rest": 1}, "shares_within_0.3_eV_of_the_conduction_band_bottom_percent": {"Co 3d": 76, "Sb 5p": 17, "F 2p": 4, "the rest": 3}, "shares_of_the_highest_filled_state_percent": {"Co 3d": 62, "F 2p": 26, "Sb 5s": 8, "Sb 5p": 4}, "shares_of_the_lowest_empty_state_percent": {"Sb 5p": 46, "Co 3d": 42, "F 2p": 5, "the rest": 7}, "other_spins_edge_below_the_valence_band_top_eV": 0.14, "other_spins_edge_above_the_conduction_band_bottom_eV": 0.15, "top_and_bottom_have_opposite_spins": false}, "structure": {"cell": {"a": 14.966, "b": 5.107, "c": 4.907, "beta": 102.97}, "sites": [["Co", "2a", 0, 0, 0], ["Sb", "4i", 0.1806, 0, 0.7456], ["F", "4i", 0.0762, 0, 0.3829], ["F", "4i", 0.2449, 0, 0.169], ["F", "8j", 0.0957, 0.242, 0.8735]], "relaxed_in": "r²SCAN+U+rVV10 (U = 2.3 eV on Co)", "starting_structure": "a calculated one from the Alexandria database"}, "ground_state": {"method": "r²SCAN+U+rVV10", "program": "our DFT code", "energy_above_hull_meV_per_atom": 108, "magnetic_order": "ferromagnetic", "kind_of_order_is_decided_in_this_method": false}, "notes_on_the_results": {"notes": ["The remaining notes are on the crystal's structure and ground state.", "The magnetic order is undecided, since the lowest states are too close to rank with confidence.", "The gap depends on the order: in r²SCAN+U+rVV10 and on the same k-points, another state, with opposed spins and no net moment, has a gap that is 0.15 eV wider.", "The electrons with a U may settle in several states, and this is the lowest that a search found in this cell."]}, "run_times": {"this_property": ["Our DFT code, r²SCAN+U+rVV10 single point with density of states (11 atoms, 150 k-points, 12×12×12 k-mesh for the density of states, spin-polarised): 56 s on 16 vCPUs (AMD EPYC)."]}}